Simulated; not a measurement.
{"molecule": "Hf(OMe)4", "what": "How tetramethoxohafnium ionises, takes up an electron and breaks into ions, in the gas", "formula": "C4H12HfO4", "ligands": {"OMe": "methoxo"}, "about": "Each species is calculated as one molecule in vacuum, in its lowest form found. Molecules are chosen to fill series, and some have never been made.", "series": ["The ions of M(OMe)4, in the gas", "The ions of Hf(OMe)3X, in the gas", "The ions of HfX4, in the gas", "The ions of HfCp₄₋ₙ(OMe)ₙ, in the gas", "The ions of Hf(CF3)₄₋ₙ(OMe)ₙ, in the gas", "The ions of Hf(vinyl)₄₋ₙ(OMe)ₙ, in the gas", "The ions of Hf(SiH3)₄₋ₙ(OMe)ₙ, in the gas", "The ions of HfCl₄₋ₙ(OMe)ₙ, in the gas", "The ions of Hf(NHMe)₄₋ₙ(OMe)ₙ, in the gas", "The ions of Hf(NMe2)₄₋ₙ(OMe)ₙ, in the gas", "The ions of Hf(OMe)ₙ, in the gas", "The ions of Hf(OMe)₄₋ₙ(SMe)ₙ, in the gas", "Ions by the loss of OMe from M(OMe)4, in the gas", "Ions by the loss of OMe from Hf(OMe)3X, in the gas", "Ions by the loss of X from Hf(OMe)3X, in the gas", "Ions by the loss of X from HfX4, in the gas", "Ions by the loss of OMe from HfCp₄₋ₙ(OMe)ₙ, in the gas", "Ions by the loss of OMe from HfCl₄₋ₙ(OMe)ₙ, in the gas", "Ions by the loss of OMe from Hf(OMe)ₙ, in the gas"], "method": {"program": "PySCF 2.15.1, with density fitting. Our own code converges most of its orbitals, by direct minimisation, moves the atoms, and does some of its sums in a faster order.", "structures": "Relaxed in ωB97X-D3(BJ) and def2-TZVP (def2-SVP on C and H past 12 atoms), with core potentials beyond Kr, and with diffuse s and p functions for an anion. Differences of its forces gave the harmonic vibrations. Hirshfeld's charges and spins rest on spherical, spin-restricted Hartree–Fock atoms in their ground configurations, with fractional fillings.", "search": "A neutral's shapes, conformers and spins were searched with the learned potential OrbMol-v2, and then with DFT. Each ion was relaxed in its likely spins, first in def2-SVP, from the neutral's structure, from forms that the potential proposed and, with up to 8 atoms, from stretched and bent ones. It's the lowest form that any start reached, even if its bonds changed. Other isomers weren't searched for, and may lie lower.", "energies": "Differences of single points on those structures, with all electrons and scalar relativity (X2C), in x2c-TZVPPall with diffuse s, p and d functions (on H, x2c-TZVPall with a diffuse s). Each electronic state is the lowest found in ωB97X-D3(BJ), and the other methods start from it. Open shells are unrestricted, and so is a singlet where that was found to lower it. The main method is ωB97M-V, whose VV10 term is added after convergence, and B2GP-PLYP is a double hybrid. Each species has the spin that is lowest in ωB97M-V, unless all three other functionals put another lower. PBE0, and r²SCAN more so, tend to spread a hole or an extra electron too widely, which makes such ions too stable. An anion counts only if it holds its electron, in ωB97M-V and at its own structure, since the energy of one that doesn't depends on the basis.", "CCSD(T)": "On BHandHLYP's determinant of the same state, in x2c-QZVPPall with diffuse s to f functions (on H, x2c-TZVPPall with diffuse s and p). The empty orbitals are cut to the natural ones with fillings over about 10⁻⁴, and MP2 adds the rest. The valence is correlated, with the outer core of groups 1 to 12 and the filled d shell of groups 13 and 14. It isn't extrapolated to a complete basis.", "shared_terms": "Every method's value includes the same spin–orbit shift, from two-component X2C with Boettger's screening, in a split-valence basis, with 30% exact and 70% non-collinear Slater exchange, whose spin part is scaled where a transition metal's spin would otherwise change. In tests that scaling itself lowered a state by up to 0.14 eV (2% of an ionisation energy), and which states had it isn't recorded. The shift can also miss much of a degenerate level's lowering, which matters most in small radicals of heavy metals. Adiabatic values and thresholds are for 0 K, with the same unscaled zero-point energies. Vertical ones have none. An affinity is positive where the anion lies below the neutral.", "neutrals_whose_search_was_refined_in_PBE0-D3(BJ)_in_dft": ["Hf(OMe)4", "Hf(OMe)3", "OCH3"]}, "checks_against_measurements": ["On 24 measured vertical ionisation energies of transition metals' compounds (d⁰ and d¹⁰ halides and oxides, metallocenes and two carbonyls), ωB97M-V is off by a mean of 0.22 eV (2.3%), which passes the limit of 5% that was set beforehand, as do its trends. It had no case like this one, so this counts as unchecked.", "On 23 measured adiabatic ionisation energies of transition metals' compounds (small oxides, carbonyls, Cp compounds and three monofluorides), ωB97M-V is off by a mean of 0.22 eV (2.9%), which passes the limit of 5% that was set beforehand, as do its trends. It had no case like this one, so this counts as unchecked.", "On 36 measured adiabatic electron affinities of transition metals' compounds (mostly oxides and carbonyls, with only two halides), ωB97M-V is off by a mean of 0.20 eV (9.8%), which passes the limit of 12% that was set beforehand, as do its trends. It had no case like this one, so this counts as unchecked.", "On 14 measured vertical detachment energies (two thirds of them of metal halides' closed-shell anions), ωB97M-V is off by a mean of 0.13 eV (2.7%), but that is too few to judge. It gave no value for 1 more. Its mean signed error is -2.0%, and its largest is 0.22 eV. Its differences between related molecules are 17% off, and 5 of the 5 that are clearly not zero have the right sign. The other methods' mean errors are PBE0-D3(BJ) 11.1% on 14, r²SCAN-D4 15.0% on 14, B2GP-PLYP-D3(BJ) 5.4% on 14, CCSD(T) 1.2% on 14.", "On 16 measured thresholds of dissociative ionisation (of halomethanes, three hydrides and three carbonyls), ωB97M-V is off by a mean of 0.25 eV (2.1%), which passes the limit of 3% that was set beforehand, as do its trends. It had no case like this one, so this counts as unchecked.", "Vertical affinities and the other thresholds have no check of their own."], "check_of_the_search": "120 of these molecules, of up to 25 atoms, were drawn at random and calculated again from other starts, with twice the search. Of 63 main-group ones, 59 kept their ionisation energies and adiabatic affinity within 0.05 eV (about 0.5% of an ionisation energy), and in 1 a value changed by over 0.2 eV or only one search found the ion. Of 57 with a transition metal, 54 kept their ionisation energies and adiabatic affinity within 0.05 eV (about 0.5% of an ionisation energy), and in none a value changed by over 0.2 eV or only one search found the ion.", "check_in_a_second_code": "Psi4 1.11 repeated ωB97M-V's single points for 56 small molecules drawn at random, from its own first guess and with no search for the electronic state. Of 99 adiabatic ionisation energies and affinities, 88 agree within 0.02 eV (about 0.2% of an ionisation energy, or 1% of an affinity), and 9 differ by over 0.1 eV. In 8 of those Psi4's total energies are the higher, as they would be if it stopped in a higher state. The median difference is 0.3 meV. ", "doubts": ["Some of these results are doubtful; see the notes after them."], "ionisation": {"vertical_ionisation_energy": {"eV": {"ωB97M-V": 9.69, "PBE0-D3(BJ)": 9.04, "r²SCAN-D4": 8.54, "B2GP-PLYP-D3(BJ)": 9.45}, "agreement": "They agree on its sign, and span 1.15 eV (12% of ωB97M-V's).", "no_value": {"CCSD(T)": "Its run crashed, or ran out of time or memory."}, "of_which_eV": {"spin–orbit": 0.0}}, "adiabatic_ionisation_energy": {"eV": {"ωB97M-V": 9.12, "PBE0-D3(BJ)": 8.94, "r²SCAN-D4": 8.75, "B2GP-PLYP-D3(BJ)": 9.17}, "agreement": "They agree on its sign, and span 0.42 eV (5% of ωB97M-V's).", "no_value": {"CCSD(T)": "Its run crashed, or ran out of time or memory."}, "of_which_eV": {"zero-point": -0.05, "spin–orbit": 0.02}}, "the_ion's_relaxation_from_the_neutral's_structure_in_ωB97M-V_eV": -0.53, "the_orbital_that_is_emptied_in_ωB97M-V": {"percent_on": {"O 2p": 79, "H 1s": 14, "C 2p": 6}, "rms_radius_Å": 2.5, "without_that_electron_it_is_a": "doublet"}}, "attachment": {"adiabatic_electron_affinity": {"eV": {"ωB97M-V": -0.78, "PBE0-D3(BJ)": -0.71, "r²SCAN-D4": -0.61, "B2GP-PLYP-D3(BJ)": -0.82, "CCSD(T)": -0.72}, "agreement": "They agree on its sign, and span 0.21 eV (27% of ωB97M-V's).", "of_which_eV": {"zero-point": 0.07, "spin–orbit": -0.07}}, "anion's_vertical_detachment_energy": {"eV": {"ωB97M-V": 1.05, "PBE0-D3(BJ)": 1.12, "r²SCAN-D4": 1.17, "B2GP-PLYP-D3(BJ)": 1.02, "CCSD(T)": 1.07}, "agreement": "They agree on its sign, and span 0.15 eV (14% of ωB97M-V's).", "of_which_eV": {"spin–orbit": 0.0}}, "the_extra_electron's_orbital_in_the_relaxed_anion_in_ωB97M-V": {"percent_on": {"Hf 5d": 48, "Hf 6s": 35, "O 2p": 5, "beyond the free atoms' filled and partly filled shells": 9}, "rms_radius_Å": 2.1, "without_that_electron_it_is_a": "singlet"}, "notes": ["At the neutral's structure, Hf(OMe)4⁻ isn't bound in these calculations, so no vertical affinity is given.", "In ωB97M-V the anion lies above the neutral and a free electron, so it's at best metastable."]}, "breaking": {"a_threshold_is": "The least energy that an electron has to bring, for two parts at rest in their lowest forms. An ion can appear later than that, since no barrier or rate of breaking is calculated, and attachment happens only at the molecule's resonances, which aren't calculated either. A negative threshold means that the step gives out energy. To break a bond into neutrals or an ion pair, an electron usually has to excite the molecule first, which can take several eV more than the energy given. Only the breaks that are listed were calculated, and another, such as one within a ligand or the loss of H2 or HX, may need less.", "breaks": [{"parts": [{"species": "Hf(OMe)3", "name": "trimethoxohafnium", "spins": {"Hf(OMe)3": "doublet", "Hf(OMe)3⁺": "singlet", "Hf(OMe)3⁻": "singlet"}, "in_ωB97M-V_eV": {"adiabatic ionisation energy": 5.93, "adiabatic electron affinity": 0.34}}, {"species": "OCH3", "name": "methoxy radical", "spins": {"OCH3": "doublet", "OCH3⁺": "singlet", "OCH3⁻": "singlet"}, "in_ωB97M-V_eV": {"adiabatic ionisation energy, to OCH3⁺ (rearranged)": 7.17, "adiabatic electron affinity": 1.46}, "notes": ["OCH3⁺ has 1 stretched or broken C–H bond (1.89 Å) and 1 new O–H contact at a bonding distance (0.98 Å).", "In the search's def2-SVP, the lowest form with the neutral's bonds is a triplet 3.5 eV higher, which may not be a minimum."]}], "thresholds": [{"bond dissociation energy at 0 K": "Hf(OMe)4 → Hf(OMe)3 + OCH3", "eV": {"ωB97M-V": 5.08, "PBE0-D3(BJ)": 4.87, "r²SCAN-D4": 4.85, "B2GP-PLYP-D3(BJ)": 5.16, "CCSD(T)": 5.16}, "agreement": "They agree on its sign, and span 0.31 eV (6% of ωB97M-V's).", "of_which_eV": {"zero-point": -0.13, "spin–orbit": 0.06}}, {"dissociative ionisation": "e⁻ + Hf(OMe)4 → Hf(OMe)3⁺ + OCH3 + 2 e⁻", "eV": {"ωB97M-V": 11.02, "PBE0-D3(BJ)": 10.84, "r²SCAN-D4": 10.84, "B2GP-PLYP-D3(BJ)": 11.06, "CCSD(T)": 11.12}, "agreement": "They agree on its sign, and span 0.28 eV (3% of ωB97M-V's).", "of_which_eV": {"zero-point": -0.08, "spin–orbit": 0.02}, "dissociation_energy_of_Hf(OMe)4⁺_into_these_in_ωB97M-V_eV": 1.89}, {"dissociative ionisation": "e⁻ + Hf(OMe)4 → Hf(OMe)3 + OCH3⁺ (rearranged) + 2 e⁻", "eV": {"ωB97M-V": 12.26, "PBE0-D3(BJ)": 12.24, "r²SCAN-D4": 12.29, "B2GP-PLYP-D3(BJ)": 12.34, "CCSD(T)": 12.3}, "agreement": "They agree on its sign, and span 0.10 eV (1% of ωB97M-V's).", "of_which_eV": {"zero-point": -0.02, "spin–orbit": 0.06}, "dissociation_energy_of_Hf(OMe)4⁺_into_these_in_ωB97M-V_eV": 3.13}, {"dissociative attachment": "e⁻ + Hf(OMe)4 → Hf(OMe)3⁻ + OCH3", "eV": {"ωB97M-V": 4.75, "PBE0-D3(BJ)": 4.59, "r²SCAN-D4": 4.63, "B2GP-PLYP-D3(BJ)": 4.79, "CCSD(T)": 4.68}, "agreement": "They agree on its sign, and span 0.20 eV (4% of ωB97M-V's).", "of_which_eV": {"zero-point": -0.2, "spin–orbit": 0.07}, "dissociation_energy_of_Hf(OMe)4⁻_into_these_in_ωB97M-V_eV": 3.97}, {"dissociative attachment": "e⁻ + Hf(OMe)4 → Hf(OMe)3 + OCH3⁻", "eV": {"ωB97M-V": 3.62, "PBE0-D3(BJ)": 3.5, "r²SCAN-D4": 3.46, "B2GP-PLYP-D3(BJ)": 3.66, "CCSD(T)": 3.62}, "agreement": "They agree on its sign, and span 0.20 eV (6% of ωB97M-V's).", "of_which_eV": {"zero-point": -0.16, "spin–orbit": 0.06}, "dissociation_energy_of_Hf(OMe)4⁻_into_these_in_ωB97M-V_eV": 2.85}, {"ion pair": "e⁻ + Hf(OMe)4 → Hf(OMe)3⁺ + OCH3⁻ + e⁻", "eV": {"ωB97M-V": 9.56, "PBE0-D3(BJ)": 9.47, "r²SCAN-D4": 9.45, "B2GP-PLYP-D3(BJ)": 9.56, "CCSD(T)": 9.58}, "agreement": "They agree on its sign, and span 0.13 eV (1% of ωB97M-V's).", "of_which_eV": {"zero-point": -0.11, "spin–orbit": 0.02}}]}], "notes": ["In ωB97M-V the lowest dissociative ionisation here is e⁻ + Hf(OMe)4 → Hf(OMe)3⁺ + OCH3 + 2 e⁻, at 11.02 eV. It's the lowest in the other methods too.", "In ωB97M-V the lowest dissociative attachment here is e⁻ + Hf(OMe)4 → Hf(OMe)3 + OCH3⁻, at 3.62 eV. It's the lowest in the other methods too."]}, "structures": [{"species": "Hf(OMe)4", "spin": "singlet", "in_ωB97X-D3(BJ)": {"parts": [{"part": "Hf", "count": 1, "Hirshfeld_charge_e": 0.88}, {"part": "OMe", "count": 4, "distances_Å": {"Hf–O": 1.932}, "Hirshfeld_charge_e": -0.22}], "angles_degrees": {"O–Hf–O": [109, 110]}, "zero_point_energy_eV": 4.519, "atoms_Å": "Hf 0.000 0.000 0.000; C -1.743 -0.377 2.807; O -1.013 -0.224 1.631; H -2.666 -0.957 2.624; H -1.149 -0.909 3.572; H -2.033 0.606 3.220; C -1.553 -1.542 -2.503; O -0.908 -0.903 -1.447; H -1.809 -0.822 -3.302; H -0.910 -2.327 -2.941; H -2.490 -2.020 -2.160; C 3.038 -1.295 0.390; O 1.765 -0.754 0.226; H 3.220 -2.102 -0.342; H 3.157 -1.718 1.404; H 3.815 -0.522 0.248; C 0.272 3.237 -0.707; O 0.154 1.882 -0.410; H 1.335 3.538 -0.756; H -0.195 3.469 -1.682; H -0.223 3.854 0.065"}}, {"species": "Hf(OMe)4⁺", "spin": "doublet", "⟨S²⟩_in_ωB97M-V": 0.75, "starts_relaxed": {"by the learned potential": 34, "by DFT": 3}, "in_ωB97X-D3(BJ)": {"parts": [{"part": "Hf", "count": 1, "Hirshfeld_charge_e": 0.97, "Hirshfeld_spin": 0.01}, {"part": "OMe", "count": 1, "distances_Å": {"Hf–O": 2.214}, "Hirshfeld_charge_e": 0.37, "Hirshfeld_spin": 0.95}, {"part": "OMe", "count": 3, "distances_Å": {"Hf–O": 1.893}, "Hirshfeld_charge_e": -0.11, "Hirshfeld_spin": 0.02}], "angles_degrees": {"O–Hf–O": [103, 105, 114, 116]}, "zero_point_energy_eV": 4.472, "atoms_Å": "Hf 0.000 0.000 0.000; C -1.884 0.285 2.707; O -1.110 -0.454 1.861; H -2.876 -0.225 2.770; H -1.496 0.122 3.742; H -1.969 1.349 2.442; C -1.596 -1.550 -2.436; O -1.000 -0.917 -1.320; H -1.976 -0.792 -3.138; H -0.856 -2.184 -2.947; H -2.433 -2.178 -2.096; C 3.090 -1.104 0.352; O 1.750 -0.650 0.309; H 3.278 -1.798 -0.481; H 3.267 -1.628 1.303; H 3.777 -0.248 0.278; C -0.077 3.271 -0.406; O -0.127 1.888 -0.106; H 0.970 3.600 -0.492; H -0.601 3.470 -1.353; H -0.565 3.841 0.400"}}, {"species": "Hf(OMe)4⁻", "spin": "doublet", "⟨S²⟩_in_ωB97M-V": 0.75, "starts_relaxed": {"by the learned potential": 34, "by DFT": 3}, "in_ωB97X-D3(BJ)": {"parts": [{"part": "Hf", "count": 1, "Hirshfeld_charge_e": 0.5, "Hirshfeld_spin": 0.84}, {"part": "OMe", "count": 2, "distances_Å": {"Hf–O": 2.012}, "Hirshfeld_charge_e": -0.39, "Hirshfeld_spin": 0.04}, {"part": "OMe", "count": 2, "distances_Å": {"Hf–O": 2.032}, "Hirshfeld_charge_e": -0.38, "Hirshfeld_spin": 0.05}], "angles_degrees": {"O–Hf–O": [90, 91, 97, 139, 169]}, "zero_point_energy_eV": 4.45, "atoms_Å": "Hf 0.000 0.000 0.000; C -2.762 -1.431 0.767; O -1.391 -1.289 0.671; H -3.294 -0.841 -0.009; H -3.144 -1.094 1.755; H -3.069 -2.492 0.647; C 2.876 -1.224 -0.407; O 1.553 -1.273 0.010; H 3.220 -0.182 -0.570; H 3.025 -1.778 -1.359; H 3.548 -1.688 0.345; C 1.314 2.926 -0.528; O 1.243 1.552 -0.417; H 0.317 3.397 -0.674; H 1.756 3.391 0.380; H 1.946 3.235 -1.389; C -1.306 1.527 -2.455; O -1.351 0.751 -1.309; H -0.278 1.867 -2.703; H -1.689 0.972 -3.340; H -1.934 2.438 -2.354"}}], "notes_on_the_results": {"doubts": ["In r²SCAN-D4 the adiabatic ionisation energy is above the vertical one, by up to 0.23 eV in electronic energy, which a method's own lowest structures and states couldn't give. These are single points on ωB97X-D3(BJ)'s, so at least one of the two values is poor there."]}, "run_times": ["ωB97X-D3(BJ) relaxations of a neutral species, with its vibrations, and its single points in four functionals and with spin–orbit coupling, and its ions at that structure, its Hartree–Fock orbitals and its dipole in small fields, in PySCF (21 atoms): 1,127 s on 16 vCPUs (AMD EPYC).", "CCSD(T) in a quadruple-zeta basis, in PySCF, 3 runs (21 atoms): 2,118 to 18,703 s each on 60 vCPUs (AMD EPYC, Intel Xeon).", "CCSD(T) in a quadruple-zeta basis, in PySCF, with no result as it ran out of memory, 2 runs: 2,960 to 10,844 s each on 60 vCPUs (AMD EPYC, Intel Xeon).", "CCSD(T) in a quadruple-zeta basis, in PySCF, with no result as it passed its time limit, 3 runs: 21,604 s each on 60 vCPUs (AMD EPYC, Intel Xeon).", "search over the ions' shapes, conformers and spins, with the learned potential OrbMol-v2, 3 runs (5 to 21 atoms): 34 to 162 s each on 4 vCPUs (AMD EPYC).", "ωB97X-D3(BJ) relaxations of a cation, with its vibrations, and its single points in four functionals and with spin–orbit coupling, in PySCF (21 atoms): 2,013 s on 16 vCPUs (AMD EPYC).", "ωB97X-D3(BJ) relaxations of an anion, with its vibrations, and its single points in four functionals and with spin–orbit coupling, in PySCF (21 atoms): 2,236 s on 16 vCPUs (Intel Xeon).", "ωB97X-D3(BJ) relaxations of a neutral species, with its vibrations, and its single points in four functionals and with spin–orbit coupling, and its ions at that structure, its Hartree–Fock orbitals and its dipole in small fields, in PySCF (16 atoms): 1,121 s on 8 vCPUs (AMD EPYC).", "CCSD(T) in a quadruple-zeta basis, in PySCF, 6 runs (16 atoms): 577 to 5,440 s each on 32 vCPUs (AMD EPYC).", "ωB97X-D3(BJ) relaxations of a cation, with its vibrations, and its single points in four functionals and with spin–orbit coupling, in PySCF (16 atoms): 555 s on 8 vCPUs (AMD EPYC).", "ωB97X-D3(BJ) relaxations of an anion, with its vibrations, and its single points in four functionals and with spin–orbit coupling, in PySCF (16 atoms): 1,238 s on 8 vCPUs (AMD EPYC).", "ωB97X-D3(BJ) relaxations of a neutral species, with its vibrations, and its single points in four functionals and with spin–orbit coupling, and its ions at that structure, its Hartree–Fock orbitals and its dipole in small fields, in PySCF (5 atoms): 64 s on 4 vCPUs (AMD EPYC).", "CCSD(T) in a quadruple-zeta basis, in PySCF, 3 runs (5 atoms): 11 to 30 s each on 4 vCPUs (AMD EPYC).", "ωB97X-D3(BJ) relaxations of a cation, with its vibrations, and its single points in four functionals and with spin–orbit coupling, in PySCF (5 atoms): 71 s on 4 vCPUs (AMD EPYC).", "ωB97X-D3(BJ) relaxations of an anion, with its vibrations, and its single points in four functionals and with spin–orbit coupling, in PySCF (5 atoms): 70 s on 4 vCPUs (AMD EPYC)."]}